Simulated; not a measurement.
{"formula": "CsCuZrTe2S", "space_group": "Cmcm", "property": "refractive index and optical absorption", "method": {"name": "r²SCAN+rVV10 by independent particles, moved to HSE06's gap, without excitons, local fields, phonons or spin–orbit coupling", "program": "dft"}, "notes": ["The remaining notes are on the crystal's structure and ground state.", "r²SCAN+rVV10 puts Cu's and Ag's filled d levels too high, so such a compound's gap is typically 0.6 to 1.1 eV too narrow, and can close."], "caution": "Some of these results are doubtful; see the notes after them.", "values": {"refractive_index_at_589_nm": null, "onset_of_direct_absorption_at_1_per_μm_eV": null}, "structure": {"cell": {"a": 4.011, "b": 16.628, "c": 10.243}, "sites": [["Cs", "4c", 0, 0.2726, 0.25], ["Cu", "4c", 0, 0.5254, 0.25], ["Zr", "4a", 0, 0, 0], ["Te", "8f", 0, 0.3782, 0.5532], ["S", "4c", 0, 0.9537, 0.25]], "relaxed_in": "r²SCAN+rVV10", "starting_structure": "a calculated one from the Open Quantum Materials Database"}, "ground_state": {"method": "r²SCAN+rVV10", "program": "dft", "energy_above_hull_meV_per_atom": 28, "magnetic_order": "none"}, "notes_on_the_results": {"notes": ["The unshifted direct gap is under 0.15 eV. The dipoles grow as one over that gap, and a shift doesn't shrink them, so the absorption near the edge can be far too high. So none of the figures in these notes is given as a value.", "Optical spectrum by independent particles, in the DFT code with r²SCAN+rVV10, without excitons, local fields, phonons or spin–orbit coupling. Every transition is moved up by 0.37 eV, which makes the least direct gap 0.44 eV, as in HSE06. That is also its band gap.", "The transition across r²SCAN+rVV10's least direct gap, at Γ, is weak: its Kane energy 2|p|²/m is 0.46 eV, as a mean over polarisations (1.4 along a, 0.00 along b and 0.00 along c). The first one at that point whose mean Kane energy is 1 eV or more lies 0.58 eV higher.", "Averaged over polarisations, absorption reaches 1 per μm (10⁴ cm⁻¹) at 0.44 eV, which is at the band gap of 0.44 eV, and 10 per μm at 0.54 eV. At 589 nm (2.10 eV) it is 15 per μm.", "Some polarisation reaches 1 per μm at 0.44 eV, and at 1.35 eV all of them do, a spread of 0.91 eV. By axis, it is first reached at 0.44 eV along a, 1.11 eV along b and 1.35 eV along c.", "Up to 7 eV, the mean ε₂, smoothed by 0.1 eV, has peaks of 14 at 0.6 eV, 13 at 2.6 eV and 7.6 at 5.2 eV.", "With the ions held, the mean permittivity is 16.27 in the static limit, for a long-wave index of 4.03 and a birefringence of 2.779. At 589 nm the mean refractive index is 3.38 (2.82 along a, 3.33 along b and 4.06 along c), with a birefringence of 1.233. That photon's energy lies above the direct gap, so the index there is the real part of a complex one, and can change fast with the wavelength. The mean index rises by 0.5508 from 656 to 486 nm, for an Abbe number of 4.3, which doesn't count, since the crystal absorbs at or near those wavelengths.", "Sunlight (AM1.5G) offers 66.8 mA/cm² above the band gap of 0.44 eV, of which a film 500 nm thick on a mirror, with no reflection at its front, absorbs 66.7. With only the radiative loss of a perfect absorber with that gap, the film's efficiency would be 11.7%.", "The shift exceeds the gap that it corrects, so the strength of the absorption near the edge is uncertain. If p, d or f levels of Te form a band edge, spin–orbit coupling mixes them, which can brighten a weak or forbidden transition, though not one that parity forbids, and can shrink the spread between polarisations.", "The remaining notes are on the crystal's structure and ground state.", "Spin–orbit coupling takes the ground state's density of states at the Fermi level from 0.00 to 0.02 per eV per atom."], "on_the_method": {"known_error": "Our tests don't cover a spectrum that fails its checks."}}, "run_times": {"this_property": ["HSE06 single point with band energies, 2 runs (12 atoms, 60 k-points): 53 s (bands at 4 k-points) and 63 s (bands at 5 k-points) on 16 vCPUs (Intel Xeon).", "HSE06 single point (12 atoms, 60 k-points): 38 s on 16 vCPUs (Intel Xeon).", "r²SCAN+rVV10 single point with independent-particle optics (12 atoms, 270 k-points, 149 bands, k·p interpolation between the k-points): 80 s on 16 vCPUs (Intel Xeon).", "r²SCAN+rVV10 single point with independent-particle optics (12 atoms, 270 k-points, 1 k-point for the optics, 26 empty bands): 48 s on 16 vCPUs (Intel Xeon).", "Together these used 75 vCPU-minutes."]}}